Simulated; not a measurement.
{"formula": "RbBi2CuBr8", "space_group": "P-1", "property": "Bader charges", "method": {"name": "r²SCAN+rVV10, with Bader's analysis of the density", "program": "our DFT code", "known_error": "In our tests on over 100 crystals, our DFT code's and VASP's mean charges of an element differed by 0.01 e in the median, and by about 0.3 e at most, in perchlorates, where our DFT code's match a calculation with all the electrons."}, "notes": ["Sites are numbered by element in the order of the structure's list, and are given only where an element's atoms differ by 0.05 e or more.", "A Bader charge is not an oxidation state: in a salt it's usually smaller, and in an alloy it also counts how the atoms share the space.", "Our own script averages the atoms' charges, and gives any maximum of the density on a bond between two like atoms of a non-metal or metalloid to those atoms.", "The values leave out spin–orbit coupling.", "The remaining notes are on the crystal's structure and ground state.", "r²SCAN binds monovalent Cu in halides too weakly against divalent Cu and the metal, by 0.3 to 0.5 eV for each Cu atom in our tests against measurement. So it makes the real CuCl, CuBr and CuI unstable, and halides with less Cu too stable.", "r²SCAN+rVV10 puts Cu's and Ag's filled d levels too high, so such a compound's gap is typically 1 to 2 eV too narrow, and can close.", "With spin–orbit coupling a gap in r²SCAN+rVV10 is usually too narrow, so it needn't be nearer the real one than the gap without."], "values": {"mean_charges_e": {"Rb": 0.84, "Bi": 1.51, "Cu": 0.49, "Br": -0.54}, "charges_of_unlike_sites_e": {"Br1": -0.56, "Br2": -0.57, "Br3": -0.51, "Br4": -0.54}, "mean_basin_volumes_Å3": {"Rb": 28.4, "Bi": 22.9, "Cu": 20.6, "Br": 38.9}}, "structure": {"cell": {"a": 6.59, "b": 8.447, "c": 8.36, "alpha": 82.82, "beta": 65.29, "gamma": 90.3}, "sites": [["Rb", "1a", 0, 0, 0], ["Bi", "2i", 0.0106, 0.2598, 0.4815], ["Cu", "1c", 0, 0.5, 0], ["Br", "2i", 0.2079, 0.6944, 0.7809], ["Br", "2i", 0.274, 0.0151, 0.2735], ["Br", "2i", 0.2702, 0.5467, 0.2623], ["Br", "2i", 0.2876, 0.2543, 0.6436]], "relaxed_in": "r²SCAN+rVV10", "starting_structure": "a calculated one from the Alexandria database"}, "ground_state": {"method": "r²SCAN+rVV10", "program": "our DFT code", "energy_above_hull_meV_per_atom": 70, "magnetic_order": "none"}, "notes_on_the_results": {"notes": ["The basins leave out 3% of the cell, where the density is under 0.001 electrons per bohr³."]}, "run_times": {"this_property": ["Our DFT code, r²SCAN+rVV10 single point with Bader charges (12 atoms, 96 k-points): 26 s on 16 vCPUs (Intel Xeon)."]}}